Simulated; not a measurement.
{"formula": "Sr2EuSbBr3", "space_group": "P4/mmm", "property": "magnetic ground state among collinear orders", "method": {"name": "r²SCAN+rVV10", "program": "dft", "known_error": "On compounds whose moments are Eu's in our tests, it told rightly whether a magnet has a net moment or is an antiferromagnet in 40 of 65, gave a net moment to 25 of the 51 antiferromagnets, and gave moments to all 6 that have no magnetic order. Its competing phases and elements may have used any of our builds. Put on one zero, their energies agreed within 0.13 meV per atom in nine of ten, but about one magnetic run in fifty ended in another state."}, "notes": ["The moments are spins alone, and a site's is that within a sphere whose radius is about 0.4 of its atom's shortest bond.", "The values with spin–orbit coupling rest on a further run, with no atom moved and the spins started along c. All the others leave it out.", "r²SCAN can make the volume of a compound of divalent Eu 5% too small.", "r²SCAN puts europium's filled 4f states too high, so the real gap may be much wider than r²SCAN's.", "With spin–orbit coupling a gap in r²SCAN+rVV10 is usually too narrow, so it needn't be nearer the real one than the gap without."], "caution": "Some of these results are doubtful; see the notes after them.", "values": {"magnetic_order": "antiferromagnetic", "kind_of_order_is_decided_in_this_method": true, "net_moment_μB_per_formula_unit": 0.0, "site_moments_μB": {"Eu": [6.92, -6.92]}, "with_spin_orbit": {"sizes_of_spin_moments_μB": {"Eu": 6.9}}, "without_it_on_the_same_k_points": {"sizes_of_spin_moments_μB": {"Eu": 6.92}}, "list_of_orders": [{"order": "the ground state's order (spins opposed in all of the Eu–Eu pairs at 6.33 Å and none at 6.36 Å)", "energy_meV_per_magnetic_atom": -3.3}, {"order": "spins opposed in all of the Eu–Eu pairs at 6.33 Å and half at 6.36 Å", "energy_meV_per_magnetic_atom": -2.8}, {"order": "spins opposed in all of the Eu–Eu pairs at 6.33 Å and all at 6.36 Å", "energy_meV_per_magnetic_atom": -2.4}, {"order": "parallel spins", "energy_meV_per_magnetic_atom": 0}]}, "structure": {"cell": {"a": 6.363, "c": 6.333}, "sites": [["Sr", "2e", 0, 0.5, 0.5], ["Eu", "1a", 0, 0, 0], ["Sb", "1b", 0, 0, 0.5], ["Br", "1d", 0.5, 0.5, 0.5], ["Br", "2f", 0, 0.5, 0]], "relaxed_in": "r²SCAN+rVV10", "starting_structure": "a calculated one from the Open Quantum Materials Database"}, "ground_state": {"method": "r²SCAN+rVV10", "program": "dft", "energy_above_hull_meV_per_atom": 42}, "notes_on_the_results": {"notes": ["By their coarse meshes of k-points, the list's energies can be several meV off.", "Spins are opposed in all of the Eu–Eu pairs at 6.33 Å and in none at 6.36 Å. The spins form alternating (001) layers, 6.3 Å apart. The pairs that Br bridges at over 140° are Eu–Br–Eu at 6.36 Å (180°), all parallel. With its spins parallel, the net moment is 7.00 μB per formula unit, which counts the spin outside the spheres too.", "This is the lowest state found from six collinear starts. The list's distances and energies, per Eu, are from rougher runs with fewer k-points, on the structure relaxed from parallel spins. With the full k-points, and relaxed only where that promised a gain, this state lies 3.2 meV per Eu below parallel spins. Relaxing this order promised next to no gain, so its structure is the one to which the parallel start relaxed. The list leaves out further states, from +0.9 up."]}}